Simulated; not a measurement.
{"material": "amorphous Si₃₅Ge₃₁Se₃₄", "family": "infrared chalcogenide glasses", "design": {"base": "Se", "second": "Ge", "second_percent": 31, "third": "Si", "third_percent": 35, "fourth": null, "fourth_percent": 0}, "nominal_atomic_percent": {"Ge": 31.0, "Se": 34.0, "Si": 35.0}, "method": "One cell of this glass, which learned potentials quenched from the melt and DFT then relaxed. One cell's values scatter about the glass's. The melts were cooled under a load, which was chosen to bring six trial glasses near their measured densities. So fast a quench leaves more disorder than a real glass has, and the composition may really crystallise or unmix. VASP then calculated the cells in r²SCAN+rVV10 at one k-point, without spin. A cell counts as relaxed if no force is over 0.15 eV/Å. A learned potential proposes how the ions follow a strain or a field, and directions in which it slides are pinned. That can leave one cell's modulus a fifth too high. The moduli are Voigt's averages, an upper bound. Neighbours are counted within 0.4 Å of the sum of their covalent radii but not across four-membered rings, and their means are over the atoms. The mean bond length averages each kind of bond's median. The formation energy is from the elements' crystals and molecules, whose runs had their own cutoff and k-meshes, with no correction. The electrons' responses are plain r²SCAN's. The spectrum is of independent electrons on a finer mesh, with the empty bands raised by HSE06's shift. Tauc's line is fitted where α is 100,000 to 400,000 per cm. The index is at 1550 nm, from that spectrum alone. The index leaves out the defects' absorption, below the Tauc gap or under 0.25 eV in r²SCAN. A nearly gapless cell's index can be a fifth from the others'.", "check_against_measurements": {"summary": "Against measurements on chalcogenide films and glasses, this method's mean error, and its root-mean-square error in a change, were: density 3% low and 4% (32 cases, and 1 with no value); Young's modulus 14% low and 20% (32 cases); index 7% high and 11% (18 cases); dielectric constant κ 4% high and 24% (8 cases, and 2 with no value); Tauc gap 22% low and 29% (27 cases). Over amorphous materials of all sorts, they were 1% high and 2% for 50 bond lengths, and 1% high and 13% for 53 coordination numbers. Between like materials the Tauc gap did no better than predicting no change. There were too few cases to judge dielectric constant κ. No formation energy or thermal conductivity was compared.", "properties": {"density": {"bar": "met", "least_change_taken_as_resolved": "10%"}, "Young's modulus": {"bar": "missed, with an error in a change of 20%, against a bar of 13% and 44% for predicting no change", "least_change_taken_as_resolved": "22%"}, "refractive index": {"bar": "missed, with an error in a change of 11%, against a bar of 3.5% and 22% for predicting no change", "least_change_taken_as_resolved": "13%"}, "mean bond length": {"bar": "missed, with an error in a change of 2.7% among films, against a bar of 2% and 22% for predicting no change", "least_change_taken_as_resolved": "4%"}, "mean coordination number": {"bar": "missed, with an error in a change of 13% (15% among films), against a bar of 10% and 69% for predicting no change", "least_change_taken_as_resolved": "17%"}}, "failed": {"Tauc gap, between like materials": "an error in a change of 29%, against a bar of 9% and 24% for predicting no change"}}, "atoms_in_the_cell": {"Ge": 31, "Se": 34, "Si": 35}, "density_g_per_cm3": 4.075, "youngs_modulus_gpa": 62.412, "mean_coordination": 3.32, "mean_bond_length_angstrom": 2.403, "formation_energy_ev_per_atom": -0.058, "static_dielectric_constant": 14.023, "refractive_index": 3.43, "tauc_gap_ev": 1.095, "bulk_modulus_gpa": 40.0, "shear_modulus_gpa": 25.167, "electronic_dielectric_constant": 10.691, "hse06_gap_between_levels_at_gamma_ev": 0.977, "failures": [], "structure_from_the_learned_potential": {"cubic_cell_side_angstrom": 13.502, "positions_angstrom": {"Ge": [[12.05, 1.28, 12.881], [3.695, 9.523, 9.784], [12.891, 1.666, 1.714], [12.917, 11.215, 3.84], [4.914, 8.253, 5.309], [8.431, 13.019, 11.511], [9.581, 3.162, 10.693], [11.826, 5.427, 12.962], [6.026, 11.804, 8.364], [6.949, 12.211, 0.009], [1.968, 3.728, 5.825], [10.585, 3.276, 12.896], [0.663, 7.977, 4.966], [0.833, 5.015, 12.801], [2.791, 5.818, 6.946], [3.574, 7.653, 11.438], [9.221, 0.497, 4.328], [8.27, 11.723, 9.405], [0.359, 7.734, 8.891], [2.596, 9.183, 5.887], [11.732, 10.363, 7.28], [11.684, 0.014, 3.331], [9.082, 5.57, 10.247], [10.912, 12.831, 11.696], [11.566, 13.371, 9.436], [1.485, 6.443, 10.785], [9.478, 5.573, 4.008], [5.259, 9.504, 7.856], [1.119, 12.119, 11.95], [11.996, 9.23, 5.016], [8.321, 9.411, 10.196]], "Se": [[7.595, 2.369, 4.249], [11.697, 5.863, 1.817], [13.369, 10.24, 1.712], [13.38, 0.664, 5.755], [5.626, 13.197, 6.482], [2.711, 3.614, 2.003], [13.415, 2.493, 11.007], [12.092, 3.54, 7.792], [1.931, 11.27, 4.604], [5.927, 4.417, 8.448], [7.177, 9.211, 12.356], [7.896, 5.39, 5.886], [4.608, 3.946, 11.981], [10.375, 12.405, 1.376], [9.521, 2.44, 1.36], [2.977, 10.431, 0.909], [7.742, 1.663, 10.576], [8.621, 9.065, 5.59], [1.253, 7.184, 0.908], [2.247, 4.681, 9.185], [10.354, 6.574, 8.126], [2.596, 1.356, 12.812], [6.243, 0.932, 0.715], [7.752, 12.081, 3.938], [9.399, 0.539, 6.733], [4.782, 13.201, 10.154], [3.762, 2.235, 5.286], [0.298, 6.33, 6.754], [11.197, 3.948, 4.664], [5.724, 9.404, 3.095], [0.194, 9.771, 11.557], [6.348, 4.36, 1.602], [3.014, 13.495, 2.497], [3.907, 6.38, 3.461]], "Si": [[5.449, 6.11, 11.845], [1.205, 1.344, 9.281], [4.56, 11.53, 13.144], [4.263, 3.611, 9.765], [8.318, 11.282, 1.896], [0.485, 11.277, 7.929], [10.507, 8.854, 10.904], [0.34, 12.74, 9.698], [7.001, 8.086, 8.712], [4.94, 7.692, 1.817], [8.295, 3.858, 2.66], [1.165, 4.302, 3.557], [6.741, 6.08, 9.861], [8.372, 7.308, 6.987], [4.148, 0.13, 0.515], [1.797, 1.606, 1.47], [3.534, 1.422, 9.109], [3.253, 8.266, 0.274], [10.012, 8.106, 3.984], [3.395, 11.501, 11.131], [1.873, 9.457, 8.208], [1.556, 12.708, 6.42], [3.552, 0.612, 6.855], [10.155, 12.208, 7.903], [11.246, 10.259, 0.93], [0.486, 2.369, 7.229], [1.601, 6.563, 3.171], [11.6, 10.497, 12.131], [10.079, 6.865, 12.067], [8.446, 7.685, 0.113], [11.573, 8.494, 8.879], [9.376, 9.09, 1.855], [11.518, 2.252, 9.561], [6.481, 6.406, 0.538], [12.493, 3.878, 2.774]]}}, "structure_relaxed_by_dft": {"cubic_cell_side_angstrom": 13.411, "positions_angstrom": {"Ge": [[11.942, 1.203, 12.845], [3.718, 9.467, 9.714], [12.643, 1.564, 1.842], [12.999, 11.383, 3.889], [4.906, 8.023, 5.429], [8.375, 12.814, 11.447], [9.359, 3.134, 10.644], [11.718, 5.39, 12.832], [6.06, 11.761, 8.295], [6.828, 12.033, 13.367], [1.983, 3.715, 5.827], [10.53, 3.205, 12.747], [0.617, 8.089, 4.883], [0.805, 4.976, 12.682], [2.963, 5.786, 6.858], [3.519, 7.609, 11.376], [9.116, 0.455, 4.246], [8.288, 11.564, 9.32], [0.367, 7.706, 8.812], [2.639, 9.072, 5.878], [11.767, 10.359, 7.176], [11.362, 13.204, 3.183], [9.152, 5.471, 9.906], [10.861, 12.683, 11.581], [11.525, 13.307, 9.337], [1.424, 6.44, 10.702], [9.333, 5.668, 3.986], [5.317, 9.424, 7.787], [1.062, 11.975, 11.938], [11.858, 9.368, 4.856], [8.269, 9.25, 10.097]], "Se": [[7.594, 2.373, 4.227], [11.568, 5.771, 1.806], [13.185, 10.41, 1.653], [0.041, 0.639, 5.674], [5.847, 0.065, 6.679], [2.526, 3.561, 1.978], [13.313, 2.477, 10.972], [12.019, 3.55, 7.791], [2.989, 11.239, 4.907], [5.929, 4.264, 8.441], [7.084, 9.091, 12.25], [7.761, 5.48, 5.832], [4.513, 3.925, 11.992], [10.088, 12.342, 1.229], [9.405, 2.471, 1.306], [2.975, 10.337, 1.031], [7.6, 1.533, 10.629], [8.366, 9.198, 5.518], [1.112, 7.172, 0.904], [2.275, 4.709, 9.092], [10.657, 6.823, 7.237], [2.477, 1.273, 12.804], [6.164, 0.867, 0.74], [7.494, 12.09, 3.844], [9.392, 0.55, 6.637], [4.744, 13.087, 10.172], [3.789, 2.246, 5.239], [0.445, 6.339, 6.667], [11.031, 4.057, 4.73], [5.791, 9.152, 3.124], [0.188, 9.615, 11.489], [6.245, 4.352, 1.67], [2.87, 13.323, 2.569], [3.811, 6.233, 3.426]], "Si": [[5.394, 6.068, 11.749], [1.195, 1.342, 9.256], [4.46, 11.425, 13.077], [4.237, 3.599, 9.771], [8.106, 11.133, 1.881], [0.593, 11.252, 7.804], [10.437, 8.627, 10.731], [0.386, 12.638, 9.64], [6.992, 7.901, 8.648], [4.852, 7.577, 1.813], [8.247, 3.907, 2.636], [1.07, 4.29, 3.597], [6.793, 5.915, 9.865], [8.448, 7.372, 6.894], [4.059, 0.086, 0.611], [1.637, 1.506, 1.545], [3.511, 1.442, 9.151], [3.149, 8.195, 0.301], [9.833, 8.204, 4.012], [3.324, 11.412, 11.058], [1.896, 9.39, 8.166], [1.823, 12.605, 6.343], [3.65, 0.702, 6.903], [10.156, 12.115, 7.808], [11.081, 10.2, 0.885], [0.487, 2.352, 7.205], [1.508, 6.559, 3.163], [11.465, 10.316, 11.97], [9.885, 6.672, 11.921], [8.38, 7.599, 0.121], [11.51, 8.439, 8.65], [9.235, 9.028, 1.837], [11.36, 2.256, 9.536], [6.405, 6.352, 0.526], [12.307, 3.825, 2.854]]}}, "run_times": ["melt and quench on a learned NEP in LAMMPS, and an anneal on PET-MAD-S 1.6, 6 runs (100 atoms): 924 to 1,004 s each on 4 vCPUs (Intel Xeon).", "r²SCAN+rVV10 relaxation in VASP, 6 runs (100 atoms): 297 to 958 s each on 16 vCPUs (AMD EPYC, Intel Xeon).", "r²SCAN response to a field in VASP, 3 runs (100 atoms): 1,012 to 1,735 s each on 16 vCPUs (AMD EPYC, Intel Xeon).", "r²SCAN+rVV10 force constants in VASP, 3 runs (100 atoms): 382 to 857 s each on 16 vCPUs (AMD EPYC, Intel Xeon).", "r²SCAN+rVV10 elastic constants in VASP, 6 runs (100 atoms): 607 to 812 s each on 16 vCPUs (AMD EPYC, Intel Xeon).", "HSE06 levels in VASP, 4 runs (100 atoms): 109 to 154 s each on 16 vCPUs (AMD EPYC, Intel Xeon).", "r²SCAN optical spectrum in VASP, 4 runs (100 atoms): 323 to 518 s each on 16 vCPUs (AMD EPYC, Intel Xeon).", "r²SCAN response to a field in VASP, with no result: 64 s on 16 vCPUs (Intel Xeon)."]}